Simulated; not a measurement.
{"material": "amorphous La₀.₉Hf₀.₁O₁.₅₅ on Si", "family": "amorphous insulators on silicon, germanium and other cubic channels", "design": {"channel": "Si", "host": "La", "guest": "Hf", "share": 0.1, "nitrogen": 0}, "what": "one cell of amorphous La₀.₉Hf₀.₁O₁.₅₅", "formula": "Hf4La32O56", "method": "Quenched from the melt with the learned potential PET-MAD, which also gave the vibrations, and relaxed with its cell in r²SCAN (our DFT code). The gap with vibrations is from one snapshot, so its difference from the gap at rest is noisy. A gap is at Γ. It passes over one filled level for every 20 anions, and up to as many empty ones that are spread over fewer than ten atoms. The optical permittivity is from r²SCAN in VASP.", "check_against_measurements": {"summary": "This method failed its check, against internal photoemission from one group on 12 channels and photoemission from seven groups on silicon. Between channels, a change in the insulator's conduction edge over the channel's valence edge was 0.68 eV off (root mean square), where 0.5 was allowed and predicting no change gives 0.70. A change of insulator was 0.69 eV off for electrons, against 0.64, and 0.87 for holes, against 0.92. Without silica, both were about twice as far off as predicting no change. Against internal photoemission, the conduction edges of insulators other than silica lay 0.5 eV too low on silicon, on average, and 0.5 eV too high on germanium. Barriers for holes were 0.7 eV too high on average, and Al₂O₃'s and HfO₂'s on silicon 0.9 to 2.3 eV too high. Nine of the alloy channels weren't compared, SiGe among them. The channel's gap, which the barrier for electrons subtracts, is unchecked, as are the density, the permittivity and the bonds.", "properties": {}}, "caveats": ["By our own rule, a cell is partly crystallised if its cations' strongest Bragg peak is over half a perfect crystal's. Glassy ones have 0.15 to 0.4 of it, and some lie between.", "The hybrid's gaps of these glasses can miss those of real films by about 2 eV either way. Silica's is 9.9 eV against a measured 8.9 (Afanas'ev and Stesmans, 2000)."], "quench_ps": 13.8, "partly_crystallised": true, "density_g_cm3": 6.538, "optical_permittivity_zz": 4.244, "gap_ev": {"r2scan": 3.936, "hse06": 4.947, "dielectric_dependent_pbe0": 5.558, "dielectric_dependent_pbe0_with_vibrations": 5.262}, "cations": {"Hf": {"anions_around": 6.0, "median_bond_angstrom": 2.103}, "La": {"anions_around": 6.562, "median_bond_angstrom": 2.461}}, "largest_force_left_ev_angstrom": 0.063, "structure_from_learned_potential": {"lattice_angstrom": [[11.575, 0.0, 0.0], [0.0, 11.575, 0.0], [0.0, 0.0, 11.575]], "sites_fractional": [["La", 0.1824, 0.2459, 0.8605], ["La", 0.5778, 0.9188, 0.9773], ["La", 0.4825, 0.3011, 0.8353], ["La", 0.8481, 0.2156, 0.7503], ["O", 0.3137, 0.9043, 0.6474], ["La", 0.0038, 0.0186, 0.0161], ["La", 0.4516, 0.0293, 0.7239], ["La", 0.176, 0.7673, 0.5507], ["O", 0.7878, 0.5844, 0.1177], ["Hf", 0.6817, 0.4794, 0.7487], ["O", 0.5342, 0.4915, 0.8622], ["O", 0.8563, 0.7399, 0.3525], ["La", 0.7086, 0.1916, 0.0352], ["La", 0.0922, 0.4819, 0.6905], ["O", 0.3823, 0.17, 0.2497], ["O", 0.3786, 0.5858, 0.0742], ["O", 0.2111, 0.6471, 0.8084], ["La", 0.3499, 0.754, 0.206], ["O", 0.8629, 0.1184, 0.9212], ["O", 0.7293, 0.9775, 0.3886], ["La", 0.046, 0.2908, 0.1568], ["O", 0.3433, 0.1874, 0.72], ["Hf", 0.666, 0.3117, 0.531], ["O", 0.5541, 0.7576, 0.3973], ["O", 0.5157, 0.7427, 0.8571], ["La", 0.5805, 0.1319, 0.3212], ["La", 0.8743, 0.4748, 0.9609], ["O", 0.5561, 0.1237, 0.9088], ["La", 0.1084, 0.0458, 0.6399], ["La", 0.9899, 0.265, 0.4662], ["O", 0.141, 0.3935, 0.5142], ["Hf", 0.4489, 0.8387, 0.5078], ["O", 0.7228, 0.3454, 0.8677], ["La", 0.2209, 0.8542, 0.8542], ["O", 0.5179, 0.298, 0.4396], ["O", 0.6663, 0.1623, 0.6365], ["La", 0.5807, 0.6018, 0.0331], ["La", 0.1462, 0.5184, 0.3536], ["O", 0.791, 0.3825, 0.6423], ["La", 0.266, 0.03, 0.3592], ["O", 0.0385, 0.267, 0.705], ["O", 0.4575, 0.0084, 0.4596], ["O", 0.3851, 0.9607, 0.905], ["O", 0.9755, 0.4077, 0.3212], ["O", 0.1023, 0.929, 0.4578], ["O", 0.551, 0.4005, 0.6514], ["O", 0.852, 0.3266, 0.1014], ["O", 0.1979, 0.4168, 0.1804], ["O", 0.0284, 0.1438, 0.3038], ["O", 0.0538, 0.8398, 0.9701], ["La", 0.6917, 0.8264, 0.2631], ["La", 0.9617, 0.7188, 0.1537], ["O", 0.0678, 0.3872, 0.9503], ["La", 0.7417, 0.9786, 0.5817], ["O", 0.6397, 0.6162, 0.642], ["O", 0.1539, 0.1518, 0.0524], ["O", 0.8063, 0.7904, 0.6463], ["O", 1.0, 0.6202, 0.9859], ["O", 0.2906, 0.4174, 0.732], ["O", 0.7294, 0.6161, 0.8583], ["O", 0.5464, 0.7803, 0.1222], ["La", 0.8435, 0.6273, 0.5278], ["O", 0.3431, 0.4674, 0.3831], ["O", 0.1545, 0.6673, 0.1951], ["O", 0.9023, 0.9119, 0.1699], ["O", 0.7063, 0.4793, 0.4487], ["O", 0.0498, 0.6143, 0.5246], ["O", 0.1991, 0.1611, 0.4993], ["O", 0.2916, 0.9355, 0.1688], ["O", 0.917, 0.0824, 0.5727], ["O", 0.3859, 0.6778, 0.5676], ["La", 0.3488, 0.0991, 0.0633], ["La", 0.9326, 0.7501, 0.8209], ["O", 0.5707, 0.8705, 0.6435], ["O", 0.0741, 0.8445, 0.706], ["O", 0.3122, 0.8247, 0.3959], ["La", 0.409, 0.3832, 0.2024], ["O", 0.7612, 0.2456, 0.402], ["La", 0.3256, 0.311, 0.5457], ["La", 0.9387, 0.9758, 0.3557], ["La", 0.1903, 0.5447, 0.0158], ["Hf", 0.6565, 0.7519, 0.7548], ["O", 0.6063, 0.2869, 0.1795], ["O", 0.559, 0.5215, 0.2419], ["O", 0.1338, 0.0459, 0.8405], ["O", 0.6326, 0.0221, 0.1479], ["La", 0.5196, 0.5534, 0.4439], ["O", 0.3552, 0.2949, 0.9875], ["O", 0.7383, 0.8618, 0.8648], ["La", 0.3954, 0.5937, 0.7504], ["La", 0.7491, 0.4228, 0.2574], ["O", 0.9198, 0.5665, 0.7367]]}, "structure_after_r2scan": {"lattice_angstrom": [[10.623, 0.133, -0.121], [0.133, 12.399, 0.283], [-0.121, 0.283, 11.686]], "sites_fractional": [["La", 0.1933, 0.2591, 0.8805], ["La", 0.6825, 0.926, 0.9713], ["La", 0.4977, 0.3185, 0.8485], ["La", 0.8341, 0.1886, 0.758], ["O", 0.3511, 0.9255, 0.6388], ["La", 0.0566, 0.9945, 0.0154], ["La", 0.498, 0.0508, 0.736], ["La", 0.1366, 0.7662, 0.5695], ["O", 0.7675, 0.5514, 0.1098], ["Hf", 0.7057, 0.471, 0.7325], ["O", 0.5761, 0.5063, 0.8615], ["O", 0.7763, 0.7129, 0.3265], ["La", 0.7228, 0.1884, 0.047], ["La", 0.0683, 0.4697, 0.6952], ["O", 0.3826, 0.1663, 0.239], ["O", 0.3502, 0.6924, 0.0457], ["O", 0.1757, 0.6429, 0.7629], ["La", 0.2744, 0.7862, 0.2107], ["O", 0.8566, 0.0716, 0.9367], ["O", 0.7639, 0.9918, 0.3797], ["La", 0.0696, 0.2846, 0.1692], ["O", 0.3594, 0.1979, 0.7382], ["Hf", 0.6561, 0.3167, 0.5305], ["O", 0.4571, 0.7639, 0.3385], ["O", 0.4819, 0.729, 0.8103], ["La", 0.601, 0.1334, 0.334], ["La", 0.8721, 0.4594, 0.9691], ["O", 0.5782, 0.1425, 0.9017], ["La", 0.1522, 0.0522, 0.6806], ["La", 0.9868, 0.2434, 0.4767], ["O", 0.1224, 0.3837, 0.5314], ["Hf", 0.4231, 0.8476, 0.5011], ["O", 0.7355, 0.3358, 0.8614], ["La", 0.2974, 0.8359, 0.8693], ["O", 0.5005, 0.2771, 0.4359], ["O", 0.6513, 0.1706, 0.6329], ["La", 0.5691, 0.632, 0.031], ["La", 0.1273, 0.5105, 0.3679], ["O", 0.8075, 0.3618, 0.6351], ["La", 0.2641, 0.0599, 0.3534], ["O", 0.0429, 0.2438, 0.7398], ["O", 0.4729, 0.9815, 0.4023], ["O", 0.4647, 0.9428, 0.9311], ["O", 0.9745, 0.3881, 0.3225], ["O", 0.9498, 0.8386, 0.4769], ["O", 0.5439, 0.4026, 0.649], ["O", 0.8663, 0.3137, 0.1067], ["O", 0.2051, 0.4329, 0.1891], ["O", 0.0437, 0.1326, 0.3125], ["O", 0.1095, 0.8179, 0.9727], ["La", 0.6355, 0.8615, 0.2815], ["La", 0.8875, 0.7078, 0.1475], ["O", 0.0841, 0.4047, 0.9593], ["La", 0.8015, 0.9443, 0.5798], ["O", 0.642, 0.6136, 0.6533], ["O", 0.1471, 0.1616, 0.0488], ["O", 0.8331, 0.765, 0.6704], ["O", 0.986, 0.6165, 0.9972], ["O", 0.2852, 0.4179, 0.7481], ["O", 0.7443, 0.7442, 0.8936], ["O", 0.6513, 0.7838, 0.1084], ["La", 0.8193, 0.6567, 0.51], ["O", 0.3389, 0.4658, 0.4085], ["O", 0.1102, 0.6633, 0.2207], ["O", 0.9004, 0.9005, 0.1467], ["O", 0.6839, 0.4731, 0.4444], ["O", 0.0291, 0.6019, 0.5341], ["O", 0.2075, 0.1598, 0.5131], ["O", 0.2424, 0.963, 0.1623], ["O", 0.9383, 0.0841, 0.6062], ["O", 0.3598, 0.6924, 0.5498], ["La", 0.3893, 0.0862, 0.0542], ["La", 0.9748, 0.7337, 0.8307], ["O", 0.6036, 0.8231, 0.5574], ["O", 0.0893, 0.8731, 0.7205], ["O", 0.2311, 0.8723, 0.4137], ["La", 0.4131, 0.3575, 0.2198], ["O", 0.7652, 0.2523, 0.4116], ["La", 0.3277, 0.3131, 0.5651], ["La", 0.9633, 0.9546, 0.3217], ["La", 0.185, 0.5631, 0.0379], ["Hf", 0.6531, 0.7611, 0.7394], ["O", 0.621, 0.279, 0.192], ["O", 0.5259, 0.5182, 0.2165], ["O", 0.2178, 0.0317, 0.8733], ["O", 0.6109, 0.0346, 0.1439], ["La", 0.5014, 0.5792, 0.4045], ["O", 0.3847, 0.2898, 0.0109], ["O", 0.6734, 0.9271, 0.7569], ["La", 0.3996, 0.5822, 0.7182], ["La", 0.7536, 0.4134, 0.2617], ["O", 0.8726, 0.5378, 0.7724]]}, "run_times": ["r²SCAN and HSE06 on the channel's crystal in our DFT code (8 atoms): 26 s on 16 vCPUs (Intel Xeon).", "melt, quench and vibrations of the glass with PET-MAD, 6 runs (92 atoms): 702 to 2,034 s each on 4 vCPUs (AMD EPYC, Intel Xeon).", "r²SCAN relaxation of the glass in our DFT code, 6 runs (92 atoms): 170 to 773 s each on 16 vCPUs (AMD EPYC, Intel Xeon).", "levels of the glass in our DFT code, once with HSE06 and twice with dielectric-dependent PBE0, 6 runs (92 atoms): 469 to 843 s each on 16 vCPUs (AMD EPYC, Intel Xeon).", "melt and quench of the insulator on the channel with PET-MAD, 10 runs (206 atoms): 466 to 1,811 s each on 16 vCPUs (AMD EPYC, Intel Xeon).", "r²SCAN relaxation of the stack in our DFT code, 10 runs (206 atoms): 131 to 297 s each on 16 vCPUs (AMD EPYC, Intel Xeon)."]}